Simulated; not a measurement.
{"formula": "Co3NiAs4", "space_group": "Pm", "property": "electric field gradients and quadrupole couplings", "method": {"name": "r²SCAN", "program": "our DFT code", "known_error": "In our tests on 74 crystals, none a known magnet or with a U, 83 quadrupole couplings lay typically 10% from the measured ones, but small ones can be far off, and in four salts with nearly degenerate d orbitals Fe's Mössbauer splittings were mostly 1.6 to 3 times too large."}, "notes": ["The gradients are for atoms at rest. Vzz is the tensor's principal value of largest size. A coupling is the size of eQVzz/h, for the isotope's tabulated quadrupole moment Q (Stone, IAEA, INDC(NDS)-0833, 2021). A site's number counts its element's sites in the structure's order.", "The gradient at Ni is less sure than the known error says. In our repeats of gradients over 0.3 × 10²¹ V/m² that passed our other checks, our DFT code's and VASP's sizes differed by over a quarter at 17 of 48 sites of Ni and 12 of 44 of Ir, against 4% of all others.", "The gradients are those of the magnetic state, whose order, uneven filling of the orbitals or slight distortion can give a site a gradient or an asymmetry that the structure's symmetry forbids. Where it makes a site's atoms differ, the largest is given. An NQR line leaves out the hyperfine field of that order, which would split it.", "The remaining notes are on the crystal's structure and ground state.", "r²SCAN puts the magnetic metals Cr, Fe and Co too low in energy beside many of their compounds, so one that has been made can seem unstable, most of all where that element is among its competing phases.", "r²SCAN can give a metal moments that are too large, or that the real one lacks, and can choose the wrong order."], "caution": "Some of these results are doubtful; see the notes after them.", "values": {"sites": {"Co1": {"Vzz_1e21_V_per_m2": -0.74, "asymmetry": 0.53, "isotope": "59Co", "quadrupole_coupling_size_MHz": 7.51, "highest_NQR_line_MHz": 1.56}, "Co2": {"Vzz_1e21_V_per_m2": 0.63, "asymmetry": 0.48, "isotope": "59Co", "quadrupole_coupling_size_MHz": 6.41, "highest_NQR_line_MHz": 1.34}, "Co3": {"Vzz_1e21_V_per_m2": 1.6, "asymmetry": 0.92, "isotope": "59Co", "quadrupole_coupling_size_MHz": 16.3, "highest_NQR_line_MHz": 3.17}, "Ni": {"Vzz_1e21_V_per_m2": -0.84, "asymmetry": 0.06, "isotope": "61Ni", "quadrupole_coupling_size_MHz": 3.29, "highest_NQR_line_MHz": 1.65}, "As1": {"Vzz_1e21_V_per_m2": 10.6, "asymmetry": 0.79, "Vzz_axis": "at 85° to its shortest bond (to Co)", "isotope": "75As", "quadrupole_coupling_size_MHz": 79.8, "highest_NQR_line_MHz": 43.8}, "As2": {"Vzz_1e21_V_per_m2": 6.98, "asymmetry": 0.93, "Vzz_axis": "at 87° to its shortest bond (to Co)", "isotope": "75As", "quadrupole_coupling_size_MHz": 52.5, "highest_NQR_line_MHz": 29.8}, "As3": {"Vzz_1e21_V_per_m2": 12.4, "asymmetry": 0.35, "Vzz_axis": "at 85° to its shortest bond (to Co)", "isotope": "75As", "quadrupole_coupling_size_MHz": 93.1, "highest_NQR_line_MHz": 47.5}, "As4": {"Vzz_1e21_V_per_m2": 9.35, "asymmetry": 0.29, "Vzz_axis": "at 89° to its shortest bond (to Ni)", "isotope": "75As", "quadrupole_coupling_size_MHz": 70.3, "highest_NQR_line_MHz": 35.6}}}, "structure": {"cell": {"a": 5.153, "b": 3.519, "c": 5.966, "beta": 90.16}, "sites": [["Co", "1a", 0, 0, 0], ["Co", "1a", 0.4999, 0, 0.9277], ["Co", "1b", -0.001, 0.5, 0.4211], ["Ni", "1b", 0.4965, 0.5, 0.498], ["As", "1a", 0.2039, 0, 0.6284], ["As", "1a", 0.7124, 0, 0.2938], ["As", "1b", 0.2856, 0.5, 0.1218], ["As", "1b", 0.7917, 0.5, 0.798]], "relaxed_in": "r²SCAN", "starting_structure": "a guess, made by putting other elements into another crystal's structure, and relaxing or resizing it with learned potentials"}, "ground_state": {"method": "r²SCAN", "program": "our DFT code", "energy_above_hull_meV_per_atom": 37, "magnetic_order": "ferromagnetic", "kind_of_order_is_decided_in_this_method": false}, "notes_on_the_results": {"notes": ["By Löwdin's projections, As1's p orbital along the axis of Vzz holds 1.13 electrons, and the two across it 1.25 each on average; As3's p orbital along the axis of Vzz holds 1.12 electrons, and the two across it 1.25 each on average; As4's p orbital along the axis of Vzz holds 1.13 electrons, and the two across it 1.25 each on average. These counts move charge from anions to cations, so they compare only between sites with like neighbours, and to about 0.03 electron. In our tests an imbalance of under 0.2 electron followed the gradient poorly.", "At Co1, Co2, Co3 and Ni, a coarser mesh of k-points may change the gradient by up to a quarter, or by 0.04 × 10²¹ V/m² where it is small.", "Where the asymmetry is near 1, Vzz's sign and axis say little.", "The remaining notes are on the crystal's structure and ground state.", "The magnetic order is undecided, since the lowest states are too close to rank with confidence."]}, "run_times": {"this_property": ["Our DFT code, r²SCAN single point with electric field gradients, 2 runs (8 atoms, spin-polarised): 3.7 min (1,728 k-points) and 7.2 min (3,584 k-points) on 16 vCPUs (AMD EPYC).", "Our DFT code, r²SCAN single point (8 atoms, 840 k-points, spin-polarised): 2.2 min on 16 vCPUs (AMD EPYC).", "Together these used 3.5 vCPU-hours."]}}